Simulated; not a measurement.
{"material": "amorphous Ta₇₂Al₂₈ oxide", "nominal_atomic_percent": {"Al": 8.7, "O": 68.94, "Ta": 22.36}, "how_its_cells_were_made": "The learned potential PET-MAD-S 1.6 cooled 6 melts of about 103 atoms (starting temperature 4000 to 4300 K) at 88 to 95 K/ps, with its pressure corrected to DFT's, to 45% of their starting temperature, and then to 300 K in a few ps. VASP, in r²SCAN+rVV10 without spin, then relaxed each glass's atoms and volume at 0 K. Springs kept the hot anions from pairing. So fast a quench leaves more disorder than a real glass has, and the composition may really crystallise or unmix.", "cell": "Number 6 of 6. One cell's values scatter about the glass's.", "atoms_in_the_cell": {"Al": 9, "O": 71, "Ta": 23}, "structure": {"method": "A learned potential's quench, last relaxed in r²SCAN+rVV10 by our DFT code.", "cubic_cell_side_angstrom": 11.254, "positions_angstrom": {"Al": [[9.2, 9.49, 8.12], [7.79, 2.58, 5.38], [1.7, 11.05, 9.04], [9.88, 4.21, 6.7], [11.14, 7.08, 7.35], [2.89, 2.79, 9.48], [5.08, 9.68, 3.91], [1.23, 1.5, 2.89], [7.39, 4.41, 10.74]], "O": [[1.22, 3.51, 10.46], [10.7, 0.05, 0.24], [5.63, 0.35, 7.14], [5.18, 7.92, 4.56], [1.0, 5.01, 1.47], [0.69, 2.86, 3.82], [10.15, 2.73, 10.53], [8.94, 4.91, 10.06], [3.97, 10.19, 5.31], [9.39, 11.09, 7.37], [2.25, 3.88, 8.26], [10.6, 3.11, 8.04], [6.7, 2.81, 6.78], [6.65, 2.82, 10.2], [7.23, 9.32, 0.39], [9.7, 8.41, 3.4], [8.21, 0.78, 0.19], [6.11, 6.32, 6.75], [6.32, 5.25, 9.43], [0.92, 8.54, 2.54], [10.24, 8.66, 0.21], [6.82, 9.6, 4.71], [1.65, 7.56, 0.35], [5.28, 0.17, 3.46], [4.98, 9.35, 2.12], [5.92, 2.58, 2.14], [7.98, 8.69, 7.17], [3.76, 3.74, 10.76], [2.19, 1.17, 10.07], [3.67, 6.09, 5.85], [7.68, 1.1, 4.49], [10.59, 5.46, 7.8], [2.67, 0.84, 3.76], [3.14, 1.55, 6.27], [10.54, 8.33, 8.48], [0.16, 0.72, 8.87], [4.65, 4.13, 7.23], [5.53, 5.34, 3.29], [10.23, 4.88, 5.05], [8.25, 4.72, 7.11], [5.24, 8.69, 7.24], [0.13, 6.15, 10.1], [1.14, 2.07, 1.23], [5.52, 0.33, 0.46], [9.43, 2.49, 6.03], [4.23, 1.96, 8.68], [3.23, 2.9, 2.26], [8.76, 10.05, 9.69], [3.79, 6.02, 9.1], [3.26, 7.57, 2.92], [8.65, 10.55, 2.24], [4.94, 7.69, 11.07], [0.19, 6.3, 3.38], [2.51, 5.32, 3.56], [1.34, 9.57, 9.84], [7.61, 3.73, 4.1], [7.9, 6.95, 5.01], [0.66, 0.81, 6.13], [0.25, 0.05, 2.93], [2.67, 10.6, 7.63], [1.27, 9.7, 5.08], [4.91, 2.64, 4.85], [1.6, 6.89, 7.69], [4.75, 10.06, 9.7], [6.23, 5.27, 0.63], [10.54, 7.45, 5.76], [3.34, 5.66, 0.96], [1.52, 4.68, 6.0], [8.54, 5.83, 2.71], [7.93, 3.51, 1.06], [9.8, 10.47, 4.9]], "Ta": [[4.17, 6.35, 4.07], [9.61, 6.74, 4.23], [11.25, 9.66, 3.72], [4.67, 5.88, 10.81], [7.19, 4.58, 2.53], [8.22, 10.69, 4.02], [2.34, 3.85, 0.86], [5.44, 9.58, 0.36], [4.55, 1.84, 3.28], [0.83, 4.62, 4.34], [10.5, 1.27, 7.18], [6.49, 4.75, 7.61], [10.66, 4.48, 9.57], [0.27, 1.56, 10.8], [9.03, 10.26, 0.24], [0.33, 8.07, 10.34], [1.71, 6.83, 2.1], [6.73, 1.81, 0.47], [4.8, 2.16, 6.94], [4.59, 10.25, 7.88], [2.43, 11.21, 5.51], [6.7, 8.0, 6.03], [2.83, 5.47, 7.5]]}}, "density": {"method": "The volume that VASP's r²SCAN+rVV10 gave after the learned potential's quench.", "known_error": "It was 4% from the measured density (root mean square) in 45 oxide glasses and dense films.", "g_per_cm3": 6.45}, "thermal_conductivity": {"method": "Calculated by the harmonic theory of Allen and Feldman, in r²SCAN+rVV10 without spin, by our plane-wave PAW DFT code. That relaxed the cell's atoms again at its volume, to 0.003 eV/Å, and found its force constants by perturbation theory, at 500 eV and Γ. They were interpolated to 4×4×4 wavevectors, with the long-ranged forces of the Born charges. A mode's diffusivity sums its couplings to the others by the heat flux, and we gave that sum's delta function a Gaussian's standard deviation of 1.1 meV, which is four spacings of the lower half of the modes. The modes have Bose–Einstein statistics, and the structure is frozen at every temperature. Anharmonicity, the long free paths of sound waves, any electrons' heat and a film's interfaces are left out.", "known_error": "It usually reads low, and it failed its check on films. For about 55 bulk oxide glasses at room temperature, it gave a median 0.8 of the measured value, and 0.65 to 1.1 for eight in ten. About a quarter of those were measured as diffusivities, which we multiplied by our own heat capacities. For 19 oxide and nitride films the median was 0.8 too, but that range was 0.5 to 1.6, and it predicted the changes between one laboratory's films no better than assuming none. In–Zn and In–Ga–Zn oxides read 0.45 to 0.75, and no oxide of Hf or Zr could be checked. Other temperatures are nearly unchecked, and the cold values can be much lower still, as Si₃N₄'s was at 100 K.", "at_300_k_w_per_m_k": 0.69, "along_x_y_and_z_at_300_k_w_per_m_k": [0.642, 0.734, 0.694], "by_temperature_w_per_m_k": {"100 K": 0.358, "150 K": 0.484, "200 K": 0.573, "250 K": 0.64, "300 K": 0.69, "400 K": 0.758, "500 K": 0.798, "600 K": 0.824}}, "dielectric_response": {"method": "Perturbation theory in r²SCAN+rVV10 by our DFT code, on a shifted 2×2×2 mesh, with the ions' part from the harmonic modes at Γ. One soft mode can dominate that part in a cell.", "known_error": "These weren't themselves checked against measurements. In 356 oxide cells both constants were a median 2% above those of a method in VASP, whose static constant erred by about 25% against measured oxides. That one was 1.6 to 1.8 times too high for five of nine films with much La or Zr, and only 0.4 to 0.6 of the four highest measured constants, those of Nb₂O₅, SrTa₂O₆, LaLuO₃ and a bismuth borate.", "electronic_dielectric_constant": 3.75, "static_dielectric_constant": 12.8, "mean_born_charges_e": {"Al": 3.26, "O": -2.28, "Ta": 5.77}}, "run_times": ["r²SCAN+rVV10 relaxation, perturbation theory with a field and Allen–Feldman sums in our DFT code (103 atoms): 581 s on 16 vCPUs (AMD EPYC)."]}